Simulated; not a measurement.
{"formula": "Ba2MgPt4Sb3", "space_group": "P-4m2", "property": "orbital make-up of the electronic states", "method": {"name": "r²SCAN, with Löwdin's projections of the states", "program": "our DFT code", "known_error": "In our tests on 61 crystals, our DFT code and VASP agreed within 0.05 eV on a centre and 1 point on a share nine times in ten, but another choice of orbitals often changes a share by 10 to 60% of itself, and typically moves a centre by 0.1 eV, or by 0.3 for an early metal's d and 0.7 for a metal's p."}, "notes": ["Our DFT code projects the states on free atoms' orbitals, made orthogonal by Löwdin's method, and our own script averages over energy, so counts and shares are approximate.", "A shell's centre is the mean energy of the middle 80% of its filled states, over all its element's atoms, and its marks are the means around their 10% and 90% points. Its count includes its share of the bonds, so a formally empty shell has one too.", "Energies are from the Fermi level, and states are counted down to −12 eV, or −17 for Ba 5p, Sb 5s and Sb 5p. A shell may have gaps between its marks, so its centre is a mean and needn't be a level. Weight in a distant band can pull a mark far out, and the centre too.", "Densities of states are of both spins, and are converged to about 5%, except beside narrow peaks and in dips. Those at the Fermi level are averaged over about 0.1 eV, so beside a steep edge they take in its tail.", "The rest of the states lies in shells that aren't named, such as most elements' outer s, or in no orbital, as between the atoms. Most metals' empty p shells aren't projected on, so their neighbours' counts and shares take in part of that weight.", "The empty d shell of Ba is projected on for the shares, and not for the counts.", "The d shell of Ba is wide enough to take in part of the neighbours' states, so its weight at the Fermi level can be too high.", "These states are calculated without spin–orbit coupling, which would split Ba 5p, Pt 5d and Sb 5p."], "structure": {"cell": {"a": 4.71, "c": 10.722}, "sites": [["Ba", "2g", 0, 0.5, 0.2547], ["Mg", "1a", 0, 0, 0], ["Pt", "1c", 0.5, 0.5, 0.5], ["Pt", "1d", 0, 0, 0.5], ["Pt", "2g", 0, 0.5, 0.877], ["Sb", "1b", 0.5, 0.5, 0], ["Sb", "2g", 0, 0.5, 0.6244]], "relaxed_in": "r²SCAN", "starting_structure": "a calculated one from the Alexandria database"}, "values": {"filled_shells": {"Ba 5p": {"electrons_per_atom": 6.0, "centre_eV": -13.51, "lower_mark_eV": -13.7, "upper_mark_eV": -12.6}, "Pt 5d": {"electrons_per_atom": 9.3, "centre_eV": -3.31, "lower_mark_eV": -4.8, "upper_mark_eV": -1.7}, "Sb 5s": {"electrons_per_atom": 1.7, "centre_eV": -9.97, "lower_mark_eV": -11.1, "upper_mark_eV": -4.1}, "Sb 5p": {"electrons_per_atom": 3.8, "centre_eV": -3.71, "lower_mark_eV": -5.9, "upper_mark_eV": -0.6}}, "states_at_the_fermi_level_per_eV_per_atom": 0.44, "mean_states_per_eV_per_atom_in_ranges_from_the_fermi_level": {"−1.5 to 0 eV": 0.53, "−0.3 to 0 eV": 0.42, "0 to 0.3 eV": 0.42, "0 to 1.5 eV": 0.37}, "shares_at_the_fermi_level_percent": {"Sb 5p": 31, "Pt 5d": 30, "Ba 5d": 21, "Sb 5s": 3, "the rest": 14}, "states_at_the_fermi_level_per_eV_per_atom_of_its_element": {"Ba 5d": 0.47, "Pt 5d": 0.33, "Sb 5s": 0.038, "Sb 5p": 0.46}}, "ground_state": {"method": "r²SCAN", "program": "our DFT code", "energy_above_hull_meV_per_atom": 37, "magnetic_order": "none"}, "notes_on_the_results": {"notes": ["Within 1.5 eV of the Fermi level the density of states, per eV and atom and averaged over about 0.1 eV, is highest (0.74) at −1.05 eV. It stays above half of that from −1.48 to +0.23 eV. Within 1.5 eV of the Fermi level it is lowest (0.26) at +1.35 eV."]}, "run_times": {"this_property": ["Our DFT code, r²SCAN single point with density of states, 2 runs (10 atoms, 256 k-points, 1,176-point k-mesh for the density of states): 37 to 42 s each on 16 vCPUs (AMD EPYC).", "Of these, the runs added for the analysis of the shells (methods run: r²SCAN) used 9.9 vCPU-minutes.", "Of these, the runs added for the analysis of the Fermi level (methods run: r²SCAN) used 11 vCPU-minutes.", "A calculation may also rest on runs that weren't added for it."]}}